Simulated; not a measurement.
{"formula": "LaZrNi2P2", "space_group": "P-3m1", "property": "relaxed structure and formation energy", "method": {"name": "r²SCAN", "program": "dft", "known_error": "On compounds other than oxides and halides in our tests, it missed measured formation enthalpies by 0.06 eV per atom and volumes by 1.6% on average. Its competing phases and elements may have used any of our builds. Put on one zero, their energies agreed within 0.13 meV per atom in nine of ten, but about one magnetic run in fifty ended in another state."}, "notes": ["A learned potential took the relaxation's first steps, and DFT finished it. No distortion of lower symmetry was looked for, except any that an order of spins or orbitals brings, so the crystal may be unstable against one.", "The hull is built from a list of measured and predicted phases of these elements, in the same method. Most of those were relaxed by a learned potential and then loosely by DFT, which in a few left the potential's cell as it was.", "In our tests the cohesive energies of 22 transition metals missed by 0.4 eV per atom on average, and a compound carries its elements' errors in proportion.", "The states at the Fermi level are averaged over about 0.1 eV.", "Our list of phases has no other structure of this formula, so none was compared."], "values": {"formation_energy_eV_per_atom": -1.236, "energy_above_hull_meV_per_atom": 29, "cohesive_energy_eV_per_atom": 5.52, "band_gap_eV": 0.0, "states_at_fermi_level_per_eV_per_atom": 0.65, "unenhanced_sommerfeld_coefficient_mJ_per_K2_per_mol_of_atoms": 1.52, "density_g_per_cm3": 6.71, "volume_Å3_per_atom": 16.88, "magnetic_order": "none", "dimensions_of_bonding": 3, "is_polar": false, "nearest_neighbours_Å": {"Ni–P": 2.22, "Zr–Ni": 2.8, "La–P": 3.1}, "neighbours": {"La": "6 P at 3.10 Å, 6 Ni at 3.16 Å and 6 La at 3.85 Å [LaP₆ octahedron, angles 77 to 103°]", "Zr": "6 Ni at 2.80 Å and 6 P at 2.85 Å [ZrP₆ octahedron, angles 85 to 95°]", "Ni": "3 P at 2.22 Å, 3 Zr at 2.80 Å and 3 La at 3.16 Å [NiP₃ trigonal plane]", "P": "3 Ni at 2.22 Å, 3 Zr at 2.85 Å and 3 La at 3.10 Å"}, "shortest_distances_of_other_pairs_Å": {"Zr–Zr": 3.85, "Ni–Ni": 3.85, "La–Zr": 3.95}, "lowest_mixture_of_other_formulas": [{"formula": "LaNiP", "space_group": "P6_3/mmc", "share_of_atoms": 0.5, "formation_energy_eV_per_atom": -1.277}, {"formula": "ZrNiP", "space_group": "P6_3/mmc", "share_of_atoms": 0.5, "formation_energy_eV_per_atom": -1.253, "structure_is_from": "our own calculations"}], "energy_above_that_mixture_meV_per_atom": 29}, "structure": {"cell": {"a": 3.848, "c": 7.895}, "sites": [["La", "1a", 0, 0, 0], ["Zr", "1b", 0, 0, 0.5], ["Ni", "2d", "1/3", "2/3", 0.284], ["P", "2d", "1/3", "2/3", 0.726]], "relaxed_in": "r²SCAN", "before_relaxation": {"source": "a calculated one from the Alexandria database", "space_group": "P-3m1", "cell": {"a": 3.882, "c": 7.831}, "sites": [["La", "1a", 0, 0, 0], ["Zr", "1b", 0, 0, 0.5], ["Ni", "2d", "1/3", "2/3", 0.2809], ["P", "2d", "1/3", "2/3", 0.7257]]}}, "notes_on_the_results": {"notes": ["Through its 6 P, La shares faces with 2 Zr, edges with 6 La and 6 Ni, and corners with 12 Zr and 6 Ni. Through its 6 P, Zr shares faces with 2 La, edges with 6 Zr and 6 Ni, and corners with 12 La and 6 Ni. Through its 3 P, Ni shares edges with 3 La and 3 Zr, and corners with 3 La, 3 Zr and 6 Ni (Ni–P–Ni 120°).", "The formation energy is relative to double hcp La, ω-Zr (lower in r²SCAN than its usual form), ferromagnetic fcc Ni and black P (measured enthalpies usually start from red P or else from white P, which lies higher).", "No lower state came from starting with parallel or opposed spins."]}, "run_times": {"relaxation_and_ground_state": ["The learned potential PET-OMat, first guess at the structure, which DFT may not use (6 atoms): 6 s on 4 vCPUs (AMD EPYC).", "r²SCAN single point, 10 runs: from 7 s (6 atoms, 405 k-points, light settings) to 21 s (12 atoms, 225 k-points, spin-polarised, light settings) on 4 vCPUs (AMD EPYC), summing to 1.8 min.", "r²SCAN single point, 2 runs (12 atoms, spin-polarised, light settings): 12 s (250 k-points) and 20 s (288 k-points) on 16 vCPUs (AMD EPYC).", "r²SCAN relaxation (6 atoms, 450 k-points, 6 steps): 16 s on 4 vCPUs (AMD EPYC).", "r²SCAN single point with band energies (6 atoms, 500 k-points, bands at 292 k-points): 15 s on 4 vCPUs (AMD EPYC).", "Together these used 18 vCPU-minutes."]}}